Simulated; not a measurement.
{"formula": "BaTe3", "space_group": "Pmma", "property": "orbital make-up of the electronic states", "method": {"name": "r²SCAN+rVV10, with Löwdin's projections of the states", "program": "our DFT code", "known_error": "In our tests on 61 crystals, our DFT code and VASP agreed within 0.05 eV on a centre and 1 point on a share nine times in ten, but another choice of orbitals often changes a share by 10 to 60% of itself, and typically moves a centre by 0.1 eV, or by 0.3 for an early metal's d and 0.7 for a metal's p."}, "notes": ["Our DFT code projects the states on free atoms' orbitals, made orthogonal by Löwdin's method, and our own script averages over energy, so counts and shares are approximate.", "A shell's centre is the mean energy of the middle 80% of its filled states, over all its element's atoms, and its marks are the means around their 10% and 90% points. Its count includes its share of the bonds, so a formally empty shell has one too.", "Energies are from the Fermi level, and states are counted down to −17 eV. A shell may have gaps between its marks, so its centre is a mean and needn't be a level. Weight in a distant band can pull a mark far out, and the centre too.", "Densities of states are of both spins, and are converged to about 5%, except beside narrow peaks and in dips. Those at the Fermi level are averaged over about 0.1 eV, so beside a steep edge they take in its tail.", "The rest of the states lies in shells that aren't named, such as most elements' outer s, or in no orbital, as between the atoms. Most metals' empty p shells aren't projected on, so their neighbours' counts and shares take in part of that weight.", "The empty d shell of Ba is projected on for the shares, and not for the counts.", "The d shell of Ba is wide enough to take in part of the neighbours' states, so its weight at the Fermi level can be too high.", "These states are calculated without spin–orbit coupling, which would split Ba 5p and Te 5p."], "caution": "The crystal's structure or ground state is in some doubt; see the notes after the results.", "values": {"filled_shells": {"Ba 5p": {"electrons_per_atom": 6.0, "centre_eV": -13.72, "lower_mark_eV": -13.9, "upper_mark_eV": -13.2}, "Te 5s": {"electrons_per_atom": 1.9, "centre_eV": -11.03, "lower_mark_eV": -12.9, "upper_mark_eV": -7.7}, "Te 5p": {"electrons_per_atom": 4.5, "centre_eV": -2.57, "lower_mark_eV": -5.7, "upper_mark_eV": -0.9}}, "states_at_the_fermi_level_per_eV_per_atom": 0.13, "mean_states_per_eV_per_atom_in_ranges_from_the_fermi_level": {"−1.5 to 0 eV": 0.64, "−0.3 to 0 eV": 0.1, "0 to 0.3 eV": 0.19, "0 to 1.5 eV": 0.28}, "shares_at_the_fermi_level_percent": {"Te 5p": 83, "Ba 5d": 8, "Te 5s": 6, "the rest": 3}, "states_at_the_fermi_level_per_eV_per_atom_of_its_element": {"Ba 5d": 0.041, "Te 5s": 0.01, "Te 5p": 0.14}}, "structure": {"cell": {"a": 11.321, "b": 5.744, "c": 4.508}, "sites": [["Ba", "2a", 0, 0, 0], ["Te", "2d", 0, 0.5, 0.5], ["Te", "2e", 0.25, 0, 0.4771], ["Te", "2f", 0.25, 0.5, 0.2787]], "relaxed_in": "r²SCAN+rVV10", "starting_structure": "a guess, made by putting other elements into another crystal's structure, and relaxing or resizing it with learned potentials"}, "ground_state": {"method": "r²SCAN+rVV10", "program": "our DFT code", "energy_above_hull_meV_per_atom": 69, "magnetic_order": "none"}, "notes_on_the_results": {"notes": ["Within 1.5 eV of the Fermi level the density of states, per eV and atom and averaged over about 0.1 eV, is highest (1.08) at −1.20 eV. Within 1.5 eV of the Fermi level it is lowest (0.091) at −0.05 eV.", "The remaining notes are on the crystal's structure and ground state.", "The crystal lies 69 meV per atom above another structure of this formula, one from the Materials Project in space group P-42_1m.", "The ground state's bands, in r²SCAN+rVV10, touch or overlap only slightly, and that functional can close a real gap."]}, "run_times": {"this_property": ["Our DFT code, r²SCAN+rVV10 single point with density of states, 2 runs (8 atoms, 192 k-points, 1,080-point k-mesh for the density of states): 24 to 31 s each on 16 vCPUs (AMD EPYC).", "Of these, the runs added for the analysis of the shells (methods run: r²SCAN+rVV10) used 6.4 vCPU-minutes.", "Of these, the runs added for the analysis of the Fermi level (methods run: r²SCAN+rVV10) used 8.3 vCPU-minutes.", "A calculation may also rest on runs that weren't added for it."]}}